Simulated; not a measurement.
{"formula": "Cd3Te2Se", "space_group": "Cc", "property": "point defect", "of": {"defect": "Se on Te's site", "site": ["Te", "4a", 0.3844, 0.2533, 0.6368]}, "method": {"name": "r²SCAN+rVV10 supercell at one k-point, searched from several starting structures in PBEsol, corrected for its size, and set against HSE06's band edges", "program": "VASP 6.6.1, with our DFT code for the band edges and the permittivity, and pydefect 0.10.1 for the correction"}, "notes": ["An electron that might trap itself beside it wasn't sought. Only the nearest neighbours are listed, so longer bonds may be left out.", "The remaining notes are on the crystal's structure and ground state.", "Without spin–orbit coupling, a narrow gap in r²SCAN+rVV10 of a compound of Sb, Te, Hg or Tl can be too wide as well as too narrow.", "With spin–orbit coupling a gap in r²SCAN+rVV10 is usually too narrow, so it needn't be nearer the real one than the gap without."], "caution": "Some of these results are doubtful; see the notes after them.", "values": {"stable_charges": null, "transition_levels": null, "formation_energy_with_fermi_level_at_valence_band_top_eV": null, "formation_energy_with_fermi_level_in_mid_gap_eV": null}, "structure": {"cell": {"a": 7.808, "b": 13.531, "c": 7.801, "beta": 109.37}, "sites": [["Cd", "4a", 0, 0.0756, 0], ["Cd", "4a", 0.0038, 0.2404, 0.5182], ["Cd", "4a", 0.0236, 0.4164, 0.0196], ["Te", "4a", 0.3831, 0.0846, 0.1373], ["Te", "4a", 0.3844, 0.2533, 0.6368], ["Se", "4a", 0.3839, 0.42, 0.138]], "relaxed_in": "r²SCAN+rVV10", "starting_structure": "a calculated one from the Alexandria database"}, "ground_state": {"method": "r²SCAN+rVV10", "program": "our DFT code", "energy_above_hull_meV_per_atom": 7, "magnetic_order": "none"}, "notes_on_the_results": {"notes": ["Charges from +2 to −2 were calculated, in a supercell of 48 atoms whose images lie 11.9 Å apart. There, at one mean-value k-point, away from Γ, VASP relaxed 16 defect structures with PBEsol, and then, with r²SCAN+rVV10, the best at each charge that the defect held. A relaxation stops, often at its first step in the second functional, once it is predicted to gain under 4 meV more in the first or 8 meV in the second, and that gain is counted. One that runs out of steps may have up to 50 meV left. The size correction (after Kumagai and Oba) uses a static permittivity of 10.4. Of two sites it is on the one that is lowest at a charge of 0, by 0.00 eV in PBEsol. Its other charges were started only there, and on another site its levels may differ.", "The band edges are HSE06's, by our DFT code, 1.5 eV apart. Aligned by the mean electrostatic potential, HSE06's valence-band top lies 0.23 eV below r²SCAN+rVV10's, and its conduction-band bottom 0.21 eV above r²SCAN+rVV10's, whose gap is 1.03 eV with the supercell's settings. These values leave out spin–orbit coupling, which narrows the ground state's gap by 0.21 eV. Unless it is said below, a deep level stays put while those edges move, so its depth changes by that edge's shift.", "The defect's levels aren't settled, since at a charge of +2 the whole cell rearranged. Started from the same rearrangement, the perfect supercell gains nothing that matters in PBEsol, so the rearrangement is the defect's own, and reaches too far for this cell.", "The study goes on without counting those runs of the defect, so none of the numbers below is settled. That leaves no calculated state at a charge of +2, though one there may be stable. It may lie far lower, so any formation energy below may be far too high, and any charge beyond those that were calculated is a guess. The states that are counted give no level in the gap.", "At a charge of 0, it has 4 Cd at 2.68 Å, where Te had 4 Cd at 2.81 Å.", "Formation energy, not settled: 0.02 eV with the Fermi level in mid-gap (0.02 eV at the valence-band top and 0.02 eV at the conduction-band bottom), under the conditions of growth that favour the defect most, with chemical potentials, counted from the elements at 0 K, of −0.42 eV for Se and 0.00 eV for Te, in equilibrium with solid CdSe from the Materials Project and solid CdTe from the Materials Project. These energies put the crystal 7 meV per atom above its competing phases of other formulas, which is within the functional's error, so it is taken as level with them, which narrows the chemical potentials' range or fixes them.", "At a charge of +2 at least one starting structure didn't settle, or rearranged the whole cell, and is left out.", "These further numbers aren't settled. A state at a charge of +2 isn't counted, since the whole cell rearranged. If it is counted, then by r²SCAN+rVV10's own states, at +2 and 0, the uncounted state at a charge of +2 misses being stable by 1.74 eV."], "on_the_method": {"known_error": "This sort of defect wasn't checked systematically, but donors' levels deeper than 0.1 eV were 0.4 eV from measured ones on average, and anion vacancies' 0.6 eV; formation energies were 0.5 eV off for Schottky and Frenkel pairs, nearly all in halides, and a like calculation of neutral oxygen vacancies was 0.8 eV off."}}, "run_times": {"this_property": ["Our DFT code, r²SCAN single point, 2 runs (12 atoms): 49 s (3×3×3 k-mesh) and 52 s (108 k-points) on 4 vCPUs.", "Our DFT code, r²SCAN single point with band energies, 2 runs (12 atoms, 3×3×3 k-mesh): 15 s (bands at 5 k-points) and 65 s (bands at 80 k-points) on 4 vCPUs.", "Our DFT code, HSE06 single point (12 atoms, 36 k-points): 3.1 min on 16 vCPUs (AMD EPYC).", "Our DFT code, r²SCAN single point with band energies (12 atoms, 60 k-points, bands at 4 k-points): 60 s on 4 vCPUs (Intel Xeon Platinum 8259CL).", "Our DFT code, r²SCAN DFPT Γ-point phonons, permittivity and Born charges with their ground state (12 atoms, 4×4×4 k-mesh, 6×6×6 k-mesh for the density and further k-points of its own for the field's response): 17 s on one H100 GPU.", "pydefect, finite-size charge corrections, 13 runs: 2 to 3 s each on 4 vCPUs, summing to 31 s.", "Its runs, timed or not, include those on the perfect crystal, and any on an element, but not those behind its hull of competing phases."]}}